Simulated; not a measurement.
{"formula": "LaGaSe3", "space_group": "C2/m", "property": "electric field gradients and quadrupole couplings", "method": {"name": "r²SCAN+rVV10", "program": "dft", "known_error": "In our tests on 74 crystals, 83 quadrupole couplings of various elements lay typically 10% from the measured ones, and within 25% four times in five, though small ones can be far off."}, "notes": ["The gradients are for atoms at rest. Vzz is the tensor's principal value of largest size. A coupling is the size of eQVzz/h, for the isotope's tabulated quadrupole moment Q (Stone, IAEA, INDC(NDS)-0833, 2021). A site's number counts its element's sites in the structure's order.", "The remaining notes are on the crystal's structure and ground state.", "The gap in r²SCAN+rVV10 is typically 20 to 30% too narrow, by our tests."], "caution": "Some of these results are doubtful; see the notes after them.", "values": {"sites": {"La": {"Vzz_1e21_V_per_m2": 7.69, "asymmetry": 0.33, "isotope": "139La", "quadrupole_coupling_size_MHz": 38.3, "highest_NQR_line_MHz": 8.12}, "Ga": {"Vzz_1e21_V_per_m2": 4.89, "asymmetry": 0.84, "Vzz_axis": "at 82° to its shortest bond (to Se)", "isotope": "69Ga", "quadrupole_coupling_size_MHz": 20.2, "highest_NQR_line_MHz": 11.2}, "Se1": {"Vzz_1e21_V_per_m2": -18.0, "asymmetry": 0.42}, "Se2": {"Vzz_1e21_V_per_m2": 22.2, "asymmetry": 0.19}}}, "structure": {"cell": {"a": 12.742, "b": 9.222, "c": 4.478, "beta": 90.58}, "sites": [["La", "4i", 0.2296, 0, 0.7603], ["Ga", "4g", 0, 0.3148, 0], ["Se", "4i", 0.3977, 0, 0.2577], ["Se", "8j", 0.1397, 0.1982, 0.2567]], "relaxed_in": "r²SCAN+rVV10", "starting_structure": "a calculated one from the Alexandria database"}, "ground_state": {"method": "r²SCAN+rVV10", "program": "dft", "energy_above_hull_meV_per_atom": 66, "magnetic_order": "none"}, "notes_on_the_results": {"notes": ["By Löwdin's projections, Ga's p orbital along the axis of Vzz holds 0.55 electrons, and the two across it 0.60 each on average. These counts move charge from anions to cations, so they compare only between sites with like neighbours, and to about 0.03 electron. In our tests an imbalance of under 0.2 electron followed the gradient poorly.", "Where the asymmetry is near 1, Vzz's sign and axis say little.", "The remaining notes are on the crystal's structure and ground state.", "Another structure of this formula, one from Alexandria in space group P2_1/c, lies 66 meV per atom below the crystal."]}, "run_times": {"this_property": ["r²SCAN+rVV10 single point with electric field gradients (10 atoms, 144 k-points): 27 s on 4 vCPUs (AMD EPYC).", "r²SCAN+rVV10 single point (10 atoms, 144 k-points): 38 s on 4 vCPUs (AMD EPYC).", "Together these used 4.3 vCPU-minutes."]}}